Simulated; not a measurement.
{"formula": "La4Pb3", "space_group": "I-43d", "property": "band gap", "method": {"name": "HSE06, without phonons or spin–orbit coupling, but for the values that name the coupling", "program": "dft", "known_error": "In our tests HSE06 closed several narrow gaps, of up to 0.3 eV, and an optical one of 0.75 eV. A zero can also be false where the real crystal has a lower symmetry."}, "values": {"band_gap_eV": 0.0, "band_gap_with_spin_orbit_eV": 0.0}, "structure": {"cell": {"a": 9.932}, "sites": [["La", "16c", 0.068, 0.068, 0.068], ["Pb", "12a", 0.375, 0, 0.25]], "relaxed_in": "r²SCAN", "starting_structure": "a measured one from the Crystallography Open Database"}, "ground_state": {"method": "r²SCAN", "program": "dft", "energy_above_hull_meV_per_atom": 0, "band_gap_eV": 0.0, "band_gap_with_spin_orbit_eV": 0.0, "magnetic_order": "none"}, "notes_on_the_results": {"notes": ["The valence and conduction bands overlap, by at least 0.28 eV.", "When HSE06 is made self-consistent with spin–orbit coupling, any gap is still under 0.05 eV.", "The remaining notes are on the crystal's structure and ground state.", "Spin–orbit coupling takes the ground state's density of states at the Fermi level from 0.05 to 0.00 per eV per atom."]}, "run_times": {"this_property": ["HSE06 single point with band energies (14 atoms, 32 k-points, bands at 2 k-points): 1.8 min on 16 vCPUs (AMD EPYC).", "HSE06+SOC single point with band energies (14 atoms, 32 k-points, bands at 2 k-points): 14 min on 16 vCPUs (AMD EPYC).", "Together these used 4.2 vCPU-hours."]}}